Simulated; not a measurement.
{"formula": "BaNb(BO3)2", "space_group": "R-3", "property": "orbital make-up of the electronic states", "method": {"name": "r²SCAN, with Löwdin's projections of the states", "program": "our DFT code", "known_error": "In our tests on 61 crystals, our DFT code and VASP agreed within 0.05 eV on a centre and 1 point on a share nine times in ten, but another choice of orbitals often changes a share by 10 to 60% of itself, and typically moves a centre by 0.1 eV, or by 0.3 for an early metal's d and 0.7 for a metal's p."}, "notes": ["Our DFT code projects the states on free atoms' orbitals, made orthogonal by Löwdin's method, and our own script averages over energy, so counts and shares are approximate.", "A shell's centre is the mean energy of the middle 80% of its filled states, over all its element's atoms, and its marks are the means around their 10% and 90% points. Its count includes its share of the bonds, so a formally empty shell has one too.", "What a shell has below the lowest energy that is counted, as in the 2s bands of N, O and F, is left out, so its count can be short.", "Energies are from the valence-band top, and states are counted down to −12 eV, or −17 for Ba 5p. A shell may have gaps between its marks, so its centre is a mean and needn't be a level. Weight in a distant band can pull a mark far out, and the centre too.", "The shares of the highest filled and the lowest empty state are means over any states that are degenerate with them. Those within 0.3 eV can differ, since a flatter band nearby can outweigh that state.", "The rest of the states lies in shells that aren't named, such as most elements' outer s, or in no orbital, as between the atoms. Most metals' empty p shells aren't projected on, so their neighbours' counts and shares take in part of that weight.", "The empty d shell of Ba is projected on for the shares, and not for the counts.", "The d shell of Ba is wide enough to take in part of the neighbours' states, so its weight in the filled states can be too high.", "These states are calculated without spin–orbit coupling, which would split Ba 5p.", "The remaining notes are on the crystal's structure and ground state.", "r²SCAN can choose the wrong magnetic order, or give one to a crystal that really has none."], "caution": "The crystal's structure or ground state is in some doubt; see the notes after the results.", "structure": {"cell": {"a": 5.197, "c": 16.386}, "sites": [["Ba", "3a", 0, 0, 0], ["Nb", "3b", 0, 0, 0.5], ["B", "6c", 0, 0, 0.2362], ["O", "18f", 0.0333, 0.4733, 0.9053]], "relaxed_in": "r²SCAN", "starting_structure": "a calculated one from the Alexandria database"}, "values": {"filled_shells": {"Ba 5p": {"electrons_per_atom": 5.9, "centre_eV": -14.21, "lower_mark_eV": -14.3, "upper_mark_eV": -13.6}, "Nb 4d": {"electrons_per_atom": 2.8, "centre_eV": -5.6, "lower_mark_eV": -9.7, "upper_mark_eV": -0.1}, "B 2p": {"electrons_per_atom": 1.0, "centre_eV": -7.93, "lower_mark_eV": -9.1, "upper_mark_eV": -6.0}, "O 2p": {"electrons_per_atom": 5.0, "centre_eV": -6.3, "lower_mark_eV": -9.3, "upper_mark_eV": -4.2}}, "shares_within_0.3_eV_of_the_valence_band_top_percent": {"Nb 4d": 75, "O 2p": 16, "B 2p": 5, "Ba 5d": 1, "the rest": 3}, "shares_within_0.3_eV_of_the_conduction_band_bottom_percent": {"Nb 4d": 76, "O 2p": 16, "B 2p": 3, "Ba 5d": 1, "the rest": 3}, "shares_of_the_highest_filled_state_percent": {"Nb 4d": 74, "O 2p": 19, "B 2p": 2, "Ba 5d": 1, "the rest": 4}, "shares_of_the_lowest_empty_state_percent": {"Nb 4d": 78, "O 2p": 12, "B 2p": 5, "Ba 5d": 3, "the rest": 4}}, "ground_state": {"method": "r²SCAN", "program": "our DFT code", "energy_above_hull_meV_per_atom": 52, "magnetic_order": "antiferromagnetic", "kind_of_order_is_decided_in_this_method": false}, "notes_on_the_results": {"notes": ["The highest energy at which Ba 5p holds most of the states is −14.10 eV, and the next band begins 3.65 eV above that.", "The remaining notes are on the crystal's structure and ground state.", "The magnetic order is undecided, since the lowest states are too close to rank with confidence.", "The gap depends on the order: in r²SCAN and on the same k-points, another state, with a net moment of 1.0 μB per formula unit, has a gap that is 0.07 eV narrower.", "Without a U, the gap in r²SCAN of a compound with moments on an open d shell can be several times too narrow."]}, "run_times": {"this_property": ["Our DFT code, r²SCAN single point with density of states, 2 runs (20 atoms, 120 k-points, 693-point k-mesh for the density of states, spin-polarised): 58 to 67 s each on 16 vCPUs (AMD EPYC).", "Of these, the runs added for the analysis of the shells (methods run: r²SCAN) used 18 vCPU-minutes.", "Of these, the runs added for the analysis of the band edges (methods run: r²SCAN) used 15 vCPU-minutes.", "A calculation may also rest on runs that weren't added for it."]}}